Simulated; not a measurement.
{"reaction": "Cr(CO)5(thf) → Cr(CO)5 + THF", "what": "Loss of thf from pentacarbonyl(tetrahydrofuran)chromium as a neutral molecule, in the gas", "ligands": {"CO": "carbonyl", "thf": "tetrahydrofuran"}, "about": "Each species is calculated as one uncharged molecule in vacuum, in its lowest form found, whatever its form in a real solid, liquid or vapour. Molecules are chosen to fill series, and some have never been made.", "series": ["Loss of thf from M(CO)5(thf) as a neutral molecule, in the gas", "Loss of L from Cr(CO)5L as a neutral molecule, in the gas"], "method": {"program": "The DFT code, in Gaussian basis sets, with all electrons and scalar relativity (X2C).", "structures": "Shapes, conformers and spins were searched with the learned potential OrbMol-v2. The lowest few of each spin were then relaxed in PBE0-D3(BJ), which also gave the harmonic vibrations. That used x2c-TZVPPall on C and H, and the energies' basis on other atoms.", "energies": "Single points on those structures, each with a search for lower electronic states, in x2c-TZVPPall (quadruple zeta from K on) with added diffuse functions, and with no counterpoise correction. Open shells are unrestricted, and so is a singlet where that lowers it. Each species has the spin that is lowest in ωB97M-V, which is the main method. ωB97M(2) is a double hybrid. Its second-order term can fail badly for a partly filled d shell, above all in the first row.", "CCSD(T)": "On restricted Hartree–Fock orbitals, in x2c-TZVPPall, plus MP2's change on going to x2c-QZVPPall with added diffuse functions. Hf to Hg instead have cc-pwCVTZ-PP and cc-pwCVQZ-PP, with core potentials. The valence is correlated, with any shells just under it, and the rest is frozen. It isn't extrapolated to a complete basis.", "thermal_terms": "An ideal gas at 1 bar, of rigid rotors with PBE0-D3(BJ)'s unscaled harmonic vibrations. The entropy of modes under about 100 cm⁻¹ is damped by Grimme's formula. Only one conformer counts, so entropies and free energies of floppy molecules are rough. All the methods share these terms, and the spin–orbit shift.", "charges_and_bond_orders": "Intrinsic charges and spin populations come from the DFT code's own form of intrinsic atomic orbitals, and bond orders are Wiberg–Mayer indices in similar orbitals.", "spin_orbit_coupling": "Only degenerate radicals' first-order lowering is counted, from their PBE0 orbitals, or for a free atom from the DFT code's built-in PBE atom."}, "check_against_measurements": "On 25 measured binding enthalpies of neutral ligands (mostly CO on transition metals, and amines and ethers on group 13), ωB97M-V is off by a mean of 13 kJ/mol (12%), and misses the marks that were set beforehand. Its changes between like molecules are 52% off, and 23 of the 27 clear ones have the right sign. The other methods' mean errors are PBE0-D3(BJ) 14% (a miss), r²SCAN-D4 17% (a miss), ωB97M(2) 27% (a miss), CCSD(T) 9.9% on 18. CCSD(T)'s leaves out 2 cases with a free Cu atom or opposed spins, withheld by a rule made after this check showed that such values can be far off.", "check_of_the_search": "Of 139 random reactions that were searched again, with 2.5 times the effort and other random starts, 0 of 263 species and 2 of 32 saddles came out over 4 kJ/mol lower. The largest fall in a barrier was 41 kJ/mol (13%). The reaction enthalpies moved by a mean of 0.1 kJ/mol (0.04%). That leaves out 1 whose repeat hadn't ended.", "doubts": ["Some of these results are doubtful; see the notes after them."], "products_less_reactants": {"enthalpy_at_298_K_kJ_per_mol": {"ωB97M-V": 96.3, "PBE0-D3(BJ)": 96.3, "r²SCAN-D4": 103.5, "ωB97M(2)": 115.6, "CCSD(T)": 111.8}, "agreement": "The 5 values agree on its sign. They span 19 kJ/mol, or 20% of ωB97M-V's.", "its_parts_kJ_per_mol": {"ωB97M-V electronic energy": 104.2, "spin–orbit shift": 0.0, "PBE0-D3(BJ) zero-point energy": -6.8, "heating to 298 K": -1.1}, "PBE0-D3(BJ)_entropy_at_298_K_J_per_mol_K": 164, "ωB97M-V_Gibbs_energy_at_1_bar_kJ_per_mol": {"298 K": 47, "500 K": 11, "700 K": -24}, "D3(BJ)_dispersion's_part_of_PBE0's_value_kJ_per_mol": 22.7}, "the_broken_bond_in_PBE0-D3(BJ)": {"ligand": "thf", "distances_Å": {"Cr–O": 2.174}, "bond_order": 0.2, "relaxed_force_constant_N_per_m": 89, "ligand's_intrinsic_charge_e": 0.13, "ligand's_Bader_charge_e": 0.06, "electronic_energy_to_part_the_unrelaxed_fragments_kJ_per_mol": 107, "their_relaxation_afterwards_kJ_per_mol": {"the rest": -1, "the ligand": -2}}, "ceilings_on_the_rate": {"method": "A rough ceiling, as no path was searched: the equilibrium constant, times the rate at which the two products would rejoin if every collision of hard spheres 5 Å across did so, and at most kT/h. A barrier to rejoining, a change of spin or the need to line up makes the real rate lower, perhaps by powers of ten. It's the forward rate alone, in the high-pressure limit, so a small molecule at a reactor's pressure can be far slower, and a surface far faster. The rates aren't checked against measurements, and an error of 10 kJ/mol changes one 8-fold at 300 °C. The methods share their entropies, whose error can be tenfold too, and isn't in the spread.", "200 °C": {"log10_of_the_rate_per_s": {"ωB97M-V": 8.0, "PBE0-D3(BJ)": 7.9, "r²SCAN-D4": 7.2, "ωB97M(2)": 5.8, "CCSD(T)": 6.2}, "spread_across_methods_in_powers_of_ten": 2.1, "in_ωB97M-V": {"set_by": "the products' parting", "ΔH_kJ_per_mol": 94, "log10_of_the_prefactor_of_exp(−ΔH/RT)_per_s": 18.3}}, "300 °C": {"log10_of_the_rate_per_s": {"ωB97M-V": 9.8, "PBE0-D3(BJ)": 9.8, "r²SCAN-D4": 9.2, "ωB97M(2)": 8.1, "CCSD(T)": 8.4}, "spread_across_methods_in_powers_of_ten": 1.8, "in_ωB97M-V": {"set_by": "the products' parting", "ΔH_kJ_per_mol": 92, "log10_of_the_prefactor_of_exp(−ΔH/RT)_per_s": 18.3}}, "400 °C": {"log10_of_the_rate_per_s": {"ωB97M-V": 11.2, "PBE0-D3(BJ)": 11.2, "r²SCAN-D4": 10.6, "ωB97M(2)": 9.7, "CCSD(T)": 10.0}, "spread_across_methods_in_powers_of_ten": 1.5, "in_ωB97M-V": {"set_by": "the products' parting", "ΔH_kJ_per_mol": 91, "log10_of_the_prefactor_of_exp(−ΔH/RT)_per_s": 18.2}}}, "species": [{"species": "Cr(CO)5(thf)", "name": "pentacarbonyl(tetrahydrofuran)chromium", "formula": "C9H8CrO6", "spin": "singlet", "spins_tried": ["singlet", "triplet", "quintet"], "starts_relaxed": {"by the learned potential": 34, "by DFT, until clearly higher": 5}, "in_PBE0-D3(BJ)": {"bonds_to_the_centre": [{"ligand": "CO", "count": 4, "distances_Å": {"Cr–C": 1.885}, "bond_order": 0.81, "relaxed_force_constant_N_per_m": 231, "ligand's_intrinsic_charge_e": -0.1}, {"ligand": "CO", "count": 1, "distances_Å": {"Cr–C": 1.827}, "bond_order": 1.0, "relaxed_force_constant_N_per_m": 309, "ligand's_intrinsic_charge_e": -0.12}, {"ligand": "thf", "count": 1, "distances_Å": {"Cr–O": 2.174}, "bond_order": 0.2, "relaxed_force_constant_N_per_m": 89, "ligand's_intrinsic_charge_e": 0.13}], "angles_degrees": {"C–Cr–C": [88, 89, 90, 177], "C–Cr–O": [90, 93, 178]}, "centre's_charge_e": {"intrinsic": 0.37, "Bader": 1.2}, "dipole_moment_D": 6.41, "highest_filled_level_eV": -6.29, "orbital_gap_eV": 4.52, "zero_point_energy_kJ_per_mol": 426.6, "entropy_at_298_K_J_per_mol_K": 563, "strongest_harmonic_infrared_bands_[cm⁻¹,km/mol]": [[472, 86], [702, 235], [2042, 951], [2057, 3964], [2174, 80]], "atoms_Å": "Cr 0.000 0.000 0.000; C 1.021 -1.254 0.970; O 1.570 -2.033 1.598; C -1.109 1.226 -0.915; O -1.832 1.942 -1.432; C -0.322 -1.290 -1.343; O -0.571 -2.090 -2.117; C 0.239 1.245 1.395; O 0.320 1.965 2.278; C -1.479 -0.613 0.880; O -2.407 -0.997 1.434; C 3.305 2.195 -2.000; C 3.777 0.746 -2.231; C 2.869 -0.086 -1.335; O 1.718 0.728 -1.116; C 2.203 2.061 -0.961; H 4.105 2.845 -1.647; H 2.912 2.623 -2.922; H 3.655 0.463 -3.276; H 4.825 0.602 -1.969; H 2.530 -1.020 -1.779; H 3.340 -0.303 -0.370; H 1.362 2.736 -1.105; H 2.587 2.185 0.058"}}, {"species": "Cr(CO)5", "name": "pentacarbonylchromium", "formula": "C5CrO5", "spin": "singlet", "spins_tried": ["singlet", "triplet", "quintet"], "starts_relaxed": {"by the learned potential": 40, "by DFT, until clearly higher": 3}, "in_PBE0-D3(BJ)": {"bonds_to_the_centre": [{"ligand": "CO", "count": 4, "distances_Å": {"Cr–C": 1.893}, "bond_order": 0.79, "relaxed_force_constant_N_per_m": 225, "ligand's_intrinsic_charge_e": -0.07}, {"ligand": "CO", "count": 1, "distances_Å": {"Cr–C": 1.82}, "bond_order": 1.06, "relaxed_force_constant_N_per_m": 303, "ligand's_intrinsic_charge_e": -0.09}], "angles_degrees": {"C–Cr–C": [90, 179]}, "centre's_charge_e": {"intrinsic": 0.38, "Bader": 1.15}, "dipole_moment_D": 2.3, "highest_filled_level_eV": -7.08, "orbital_gap_eV": 3.7, "zero_point_energy_kJ_per_mol": 112.5, "entropy_at_298_K_J_per_mol_K": 430, "strongest_harmonic_infrared_bands_[cm⁻¹,km/mol]": [[463, 109], [682, 174], [701, 89], [2059, 860], [2081, 4323]], "atoms_Å": "Cr 0.000 0.000 0.000; C 1.654 0.601 -0.699; O 2.616 0.977 -1.177; C -0.803 0.420 -1.579; O -1.307 0.685 -2.572; C -1.668 -0.594 0.671; O -2.698 -0.934 1.015; C -0.367 1.746 0.633; O -0.617 2.809 0.955; C 0.353 -1.739 -0.661; O 0.535 -2.766 -1.116"}}, {"species": "THF", "name": "tetrahydrofuran", "formula": "C4H8O", "smiles": "C1CCOC1", "spin": "singlet"}], "notes_on_the_results": {"doubts": ["The DFT code warned of Cr(CO)5(thf) in CCSD(T) (failed full ci check), so that method's value is less sure."]}, "run_times": ["search over shapes, conformers and spins, with the learned potential OrbMol-v2, 3 runs (11 to 24 atoms): 16 to 294 s each on 4 vCPUs (AMD EPYC).", "PBE0-D3(BJ) relaxations and vibrations, in the DFT code (24 atoms): 1,946 s on 16 vCPUs (AMD EPYC).", "single points in four functionals, with PBE0's charges and bond orders, in the DFT code (24 atoms): 267 s on 16 vCPUs (AMD EPYC).", "PBE0-D3(BJ) relaxations and vibrations, in the DFT code (11 atoms): 739 s on 8 vCPUs (AMD EPYC).", "single points in four functionals, with PBE0's charges and bond orders, in the DFT code (11 atoms): 358 s on 8 vCPUs (AMD EPYC).", "PBE0-D3(BJ) relaxations and vibrations, in the DFT code (13 atoms): 22 s on 4 vCPUs (AMD EPYC).", "single points in four functionals, with PBE0's charges and bond orders, in the DFT code (13 atoms): 46 s on 4 vCPUs (AMD EPYC).", "CCSD(T) in a triple-zeta basis, and MP2 in a quadruple-zeta one, in the DFT code (24 atoms): 90 s on one H200.", "CCSD(T) in a triple-zeta basis, and MP2 in a quadruple-zeta one, in the DFT code, 2 runs (11 to 13 atoms): 18 to 528 s each on 16 vCPUs (AMD EPYC).", "PBE0-D3(BJ) single points of the two unrelaxed fragments, in the DFT code (11 atoms): 32 s on 8 vCPUs (AMD EPYC)."]}